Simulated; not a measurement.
{"formula": "CaInGa", "space_group": "P-6m2", "property": "electric field gradients and quadrupole couplings", "method": {"name": "r²SCAN", "program": "dft", "known_error": "In our tests on 74 crystals, 83 quadrupole couplings of various elements lay typically 10% from the measured ones, and within 25% four times in five, though small ones can be far off."}, "notes": ["The gradients are for atoms at rest. Vzz is the tensor's principal value of largest size. A coupling is the size of eQVzz/h, for the isotope's tabulated quadrupole moment Q (Stone, IAEA, INDC(NDS)-0833, 2021). A site's number counts its element's sites in the structure's order.", "Spin–orbit coupling is left out, which can move the gradients at and beside In. In our tests it moved some heavy elements' by next to nothing, and Bi's in Bi₂Se₃ by over half."], "caution": "Some of these results are doubtful; see the notes after them.", "structure": {"cell": {"a": 4.684, "c": 7.57}, "sites": [["Ca", "1a", 0, 0, 0], ["Ca", "1b", 0, 0, 0.5], ["In", "2h", "1/3", "2/3", 0.2136], ["Ga", "2i", "2/3", "1/3", 0.3116]], "relaxed_in": "r²SCAN", "starting_structure": "a calculated one from the Open Quantum Materials Database"}, "values": {"sites": {"Ca1": {"Vzz_1e21_V_per_m2": 0.22, "asymmetry": 0.0, "isotope": "43Ca", "quadrupole_coupling_size_MHz": 0.216, "highest_NQR_line_MHz": 0.046}, "Ca2": {"Vzz_1e21_V_per_m2": -0.04}, "In": {"Vzz_1e21_V_per_m2": 6.07, "asymmetry": 0.0, "isotope": "115In", "quadrupole_coupling_size_MHz": 113, "highest_NQR_line_MHz": 18.9}, "Ga": {"Vzz_1e21_V_per_m2": 2.76, "asymmetry": 0.0, "Vzz_axis": "along c (towards a neighbouring Ga)", "isotope": "69Ga", "quadrupole_coupling_size_MHz": 11.4, "highest_NQR_line_MHz": 5.71}}}, "ground_state": {"method": "r²SCAN", "program": "dft", "energy_above_hull_meV_per_atom": 20, "magnetic_order": "none"}, "notes_on_the_results": {"notes": ["By Löwdin's projections, Ga's p orbital along the axis of Vzz holds 0.72 electrons, and the two across it 0.81 each on average. These counts move charge from anions to cations, so they compare only between sites with like neighbours, and to about 0.03 electron. In our tests an imbalance of under 0.2 electron followed the gradient poorly.", "At Ca1, Ca2 and In, a coarser mesh of k-points may change the gradient by up to a quarter, or by 0.04 × 10²¹ V/m² where it is small.", "At Ca2 the asymmetry comes out as 0.00, and 43Ca's coupling and highest NQR line as 0.037 and 0.008 MHz. Only Vzz is given as a value, and it shows only that the gradient is near zero, since in a metal so small a one may be mostly the k-mesh's noise."]}, "run_times": {"this_property": ["r²SCAN single point with electric field gradients, 2 runs (6 atoms): 18 s (1,764 k-points) and 33 s (3,300 k-points) on 4 vCPUs (AMD EPYC).", "r²SCAN single point (6 atoms, 847 k-points): 15 s on 4 vCPUs (AMD EPYC).", "Together these used 4.4 vCPU-minutes."]}}